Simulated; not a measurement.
{"formula": "Li3PO4", "space_group": "Pmn2_1", "property": "point defect", "of": {"defect": "Cu on Li's site", "site": ["Li", "2a", 0, 0.1581, 0]}, "method": {"name": "r²SCAN supercell at one k-point, searched from several starting structures in PBEsol, relaxed in VASP, given its energies by single points in our DFT code, corrected for its size, and set against HSE06's band edges", "program": "VASP 6.6.1 for the supercells' structures, with our DFT code for their energies, our DFT code for the band edges and the permittivity, and pydefect 0.10.1 for the correction", "known_error": "Twenty-nine levels of Ti to Cu, nearly all in tetrahedral semiconductors, were 0.2 eV from measured ones on average, but both in gaps of over 3.5 eV were 0.8 too high; formation energies were 0.5 eV off for Schottky and Frenkel pairs, nearly all in halides, and a like calculation of neutral oxygen vacancies was 0.8 eV off. All those tests but the oxygen vacancies' had VASP's energies for the supercells, and not our DFT code's. The cells weren't relaxed again in our DFT code, which would usually change the energies only slightly. A capture's relaxation and emission peak are more sensitive to that."}, "notes": ["The remaining notes are on the crystal's structure and ground state.", "The gap in r²SCAN is typically 20 to 30% too narrow, by our tests."], "caution": "Some of these results are doubtful; see the notes after them.", "structure": {"cell": {"a": 6.086, "b": 5.213, "c": 4.83}, "sites": [["Li", "2a", 0, 0.1581, 0], ["Li", "4b", 0.2473, 0.3272, 0.5009], ["P", "2a", 0, 0.8254, 0.509], ["O", "2a", 0, 0.1065, 0.4072], ["O", "2a", 0, 0.8198, 0.8285], ["O", "4b", 0.2082, 0.6865, 0.4026]], "relaxed_in": "r²SCAN", "starting_structure": "a measured one from the Crystallography Open Database"}, "values": {"host_band_gap_eV": 8.01, "stable_charges": [2, 1, 0, -2], "further_charges_may_be_stable": true, "transition_levels": [{"charges": "+2/+1", "above_valence_band_eV": 0.17, "below_conduction_band_eV": 7.84}, {"charges": "+1/0", "above_valence_band_eV": 2.61, "below_conduction_band_eV": 5.4}, {"charges": "0/-2", "above_valence_band_eV": 7.3, "below_conduction_band_eV": 0.71}], "formation_energy_with_fermi_level_at_valence_band_top_eV": {"+2": -2.33, "+1": -2.16, "0": 0.45, "-1": 7.83, "-2": 15.04}, "formation_energy_with_fermi_level_in_mid_gap_eV": 0.45, "growth_for_these_energies": {"favours_the_defect": "most", "chemical_potentials_from_elements_at_0_K_eV": {"Cu": 0.0, "Li": -3.29}, "in_equilibrium_with": ["elemental Cu", "solid CuO from the Materials Project", "solid Li₂CuP₂O₇ from the Materials Project"]}, "unpaired_electrons": {"+2": 2, "+1": 1, "0": 0, "-2": 0}, "capture_of_a_carrier": {"charge_before": 1, "captures": "electron", "zero_phonon_line_eV": 5.4, "relaxation_energy_eV": 1.04, "mean_phonon_energy_meV": 87, "huang_rhys_factor": 12.0, "classical_barrier_to_nonradiative_capture_eV": 4.55, "emission_peak_if_radiative_eV": 4.36, "emission_width_at_300_K_eV": 0.74}}, "ground_state": {"method": "r²SCAN", "program": "our DFT code", "energy_above_hull_meV_per_atom": 0, "magnetic_order": "none"}, "notes_on_the_results": {"notes": ["Charges from +2 to −2 were calculated, in a supercell of 128 atoms whose images lie 11.4 Å apart. There, at one mean-value k-point, away from Γ, VASP relaxed 18 defect structures with PBEsol, and then, with r²SCAN, the best at each charge that the defect held. A relaxation stops, often at its first step in the second functional, once it is predicted to gain under 4 meV more in the first or 8 meV in the second, and that gain is counted. One that runs out of steps may have up to 50 meV left. The size correction (after Kumagai and Oba) uses a static permittivity of 5.0 to 5.7 by axis. Of two sites it is on the one that is lowest at a charge of 0, by 0.09 eV in PBEsol. Its other charges were started only there, and on another site its levels may differ.", "Aligned by the mean electrostatic potential, HSE06's valence-band top lies 0.87 eV below r²SCAN's, and its conduction-band bottom 0.32 eV above r²SCAN's, whose gap is 6.82 eV with the supercell's settings. Unless it is said below, a deep level stays put while those edges move, so its depth changes by that edge's shift.", "The formation energies and levels are from single points in our DFT code with r²SCAN, at the same k-point, on the structures that VASP relaxed: the perfect cell's and the defect's at charges of +2, +1, 0, −1 and −2. The elements' energies are our DFT code's too, as the chemical potentials are. The structures, the spins, the orbitals that decide which states count and the relaxation that follows a capture are VASP's. So are r²SCAN's own gap and band edges above, and the energy by which the perfect crystal traps a carrier, which therefore compares only roughly with the energies here.", "The level (0/−2) takes more than one electron at once, but there the charge −1 lies 0.09 eV higher, so near that a negative U isn't shown.", "At a charge of 0, it has 4 O at 2.02 to 2.17 Å, where Li had 4 O at 1.95 to 2.01 Å. At a charge of +1, with one unpaired electron and 72% of the atoms' spin on one Cu, it has 4 O at 1.91 to 2.06 Å, where Li had 4 O at 1.95 to 2.01 Å. At a charge of +2, with two unpaired electrons and 44% of the atoms' spin on one Cu, it has 4 O at 1.89 to 1.99 Å, where Li had 4 O at 1.95 to 2.01 Å. At a charge of −2, it has 5 O at 2.57 to 3.08 Å and 8 Li at 2.68 to 3.05 Å, where Li had 5 O at 1.95 to 2.88 Å and 4 Li at 2.97 Å, and lies 0.3 Å off the site, and 3 O atoms have moved 0.7 Å away from the defect's site.", "At a charge of +1 the defect can capture an electron from the conduction-band bottom, which frees 5.40 eV. The atoms then move, by 1.7 amu^½ Å in mass-weighted distance, and give 1.04 eV to phonons, so the emission peaks at 4.36 eV. Of that relaxation, 0.42 eV is the correction for the cell's size, mostly for the ions' polarisation beyond it. The motion and its forces are only those within the cell. By the forces that set off that motion, the phonons' mean energy is 87 meV, and so the Huang–Rhys factor is 12. That makes the band 0.71 eV wide at half its height in the cold, and 0.74 eV at 300 K. The two states' parabolas cross 4.5 eV up, which is the classical barrier to capture without light. Any error in HSE06's gap passes into these energies. Stiff modes rule the phonons' mean energy, so the Huang–Rhys factor is a lower bound. This isn't the light of a transition within Cu's own d or f shells, which wasn't calculated. In our tests in GaN, this method's emission peaks were 0.15 to 0.9 eV too low.", "Where Cu has a partly filled d or f shell, its levels are less sure, since r²SCAN misplaces such a shell. That near the valence-band top, and at so high a charge, (+2/+1) may not lie in the gap at all, given the error of the correction for the cell's size.", "O₂ is taken as no richer than at 1000 K and 1 bar, and all else is at 0 K. With the Fermi level less than 2.16 eV above the valence-band top, or less than 0.49 eV below the conduction-band bottom, its energy is below zero, so it would form until it had pushed the Fermi level back.", "The level (+2/+1) lies inside r²SCAN's own valence band, and would leave the gap if it moved with that edge to HSE06's. By this method, the last hole at a charge of +2 is bound hardly more deeply, if at all, than one that traps itself in the perfect crystal, which gains 0.95 eV with its self-interaction avoided. So it may belong or pass to the host, and that charge may not be stable. Each charge's spin was chosen at a k-point that splits degenerate levels, and in PBEsol unless another came close there, so a higher one may be the true one. An electron that might trap itself beside it wasn't sought. Only the nearest neighbours are listed, so longer bonds may be left out. HSE06 often makes so wide a gap too narrow, by a few tenths of an eV or, in the widest, by over 2 eV, so levels may lie further from one edge or both than is given, and one just inside the true gap may be missed. The edges' error also passes into the formation energies of charged states, and of those with a shallow or localised carrier."]}, "run_times": {"this_property": ["Our DFT code, r²SCAN single point (16 atoms, 72 k-points): 5 s on 4 vCPUs (AMD EPYC 9R45).", "Our DFT code, HSE06 single point with band energies (16 atoms, 36 k-points, bands at 4 k-points): 35 s on 16 vCPUs (AMD EPYC).", "Our DFT code, r²SCAN single point with band energies (16 atoms, 108 k-points, bands at 4 k-points): 9 s on 4 vCPUs (AMD EPYC).", "Our DFT code, r²SCAN DFPT Γ-point phonons, permittivity and Born charges with their ground state (16 atoms, 72 k-points, further k-points of its own for the field's response): 23 s on 16 vCPUs (AMD EPYC).", "pydefect, finite-size charge corrections, 19 runs: 2 to 3 s each on 4 vCPUs, summing to 41 s.", "Our DFT code, r²SCAN single point, 6 runs (128 atoms, 1 k-point): from 26 s (charged cell) to 2.1 min (spin-polarised, charged cell) on 4 vCPUs (Intel Xeon), summing to 6.2 min.", "Its runs, timed or not, include those on the perfect crystal, and any on an element, but not those behind its hull of competing phases."]}}